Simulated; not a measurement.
{"material": "amorphous C₆₃Si₃₇ at 2.143 g/cm³", "family": "covalent amorphous films", "design": {"base": "C", "second": "Si", "second_percent": 37, "third": null, "third_percent": 0, "fourth": null, "fourth_percent": 0, "packing": 79}, "nominal_atomic_percent": {"C": 63.0, "Si": 37.0}, "method": "One cell of this glass, which learned potentials quenched from the melt and DFT then relaxed. One cell's values scatter about the glass's. Springs hindered gas molecules from forming while it was hot, and where there is Si they also hinder any O from bonding to C or H. The density is an input. So fast a quench leaves far more dangling bonds than a real film has, and the composition may really crystallise or unmix. VASP then calculated the cells in r²SCAN+rVV10 at one k-point, without spin. A cell counts as relaxed if no force is over 0.15 eV/Å. A learned potential proposes how the ions follow a strain or a field, and directions in which it slides are pinned. That can leave one cell's modulus a fifth too high. The moduli are Voigt's averages, an upper bound. Neighbours are counted within 0.4 Å of the sum of their covalent radii but not across four-membered rings, and their means are over the atoms other than hydrogen. The mean bond length averages each kind of bond's median, and leaves out bonds to hydrogen. The formation energy is from the elements' crystals and molecules, whose runs had their own cutoff and k-meshes, with no correction. The electrons' responses are plain r²SCAN's. The spectrum is of independent electrons on a finer mesh, with the empty bands raised by HSE06's shift. The index is at 633 nm, from ε∞ in a finite field, with that spectrum's dispersion. A defect's absorption can pull a cell's index below √ε∞.", "check_against_measurements": {"summary": "Against measurements on deposited films, at their measured densities, this method's mean error, and its root-mean-square error in a change, were: Young's modulus 15% high and 31% (9 cases, and 4 with no value); index 31% high and 76% (10 cases, and 7 with no value); dielectric constant κ 4% low and 23% (13 cases, and 1 with no value). Over amorphous materials of all sorts, they were 1% high and 2% for 50 bond lengths, and 1% high and 13% for 53 coordination numbers. The index did no better than predicting no change. No formation energy or thermal conductivity was compared.", "properties": {"Young's modulus": {"bar": "missed, with an error in a change of 31%, against a bar of 22% and 143% for predicting no change", "least_change_taken_as_resolved": "37%"}, "dielectric constant κ": {"bar": "missed, with an error in a change of 23%, against a bar of 15% and 40% for predicting no change", "least_change_taken_as_resolved": "27%"}, "mean bond length": {"bar": "missed, with an error in a change of 2.7% among films, against a bar of 2% and 22% for predicting no change", "least_change_taken_as_resolved": "4%"}, "mean coordination number": {"bar": "missed, with an error in a change of 13% (15% among films), against a bar of 10% and 69% for predicting no change", "least_change_taken_as_resolved": "17%"}}, "failed": {"refractive index": "an error in a change of 76%, against a bar of 3.5% and 18% for predicting no change"}}, "atoms_in_the_cell": {"C": 63, "Si": 37}, "density_g_per_cm3": 2.143, "youngs_modulus_gpa": 136.548, "mean_coordination": 3.4, "mean_bond_length_angstrom": 1.829, "formation_energy_ev_per_atom": 0.565, "pressure_gpa": -3.934, "bulk_modulus_gpa": 89.387, "shear_modulus_gpa": 54.821, "hse06_gap_between_levels_at_gamma_ev": 0.415, "failures": ["It gave no response to a field. Its gap in r²SCAN is under 0.25 eV, which is too narrow for a finite field."], "structure_from_the_learned_potential": {"cubic_cell_side_angstrom": 11.164, "positions_angstrom": {"C": [[0.62, 2.401, 1.308], [2.963, 2.801, 0.643], [0.294, 6.992, 10.767], [7.793, 2.973, 0.846], [8.856, 1.473, 4.419], [9.219, 1.068, 7.382], [9.371, 10.93, 7.95], [6.694, 2.794, 6.44], [8.853, 8.358, 7.921], [6.957, 10.877, 6.004], [4.506, 6.991, 4.763], [9.701, 2.521, 3.663], [4.461, 0.755, 0.875], [7.518, 6.955, 5.769], [7.212, 4.228, 6.871], [4.118, 7.805, 8.437], [8.531, 9.841, 7.66], [6.644, 2.299, 1.171], [4.988, 8.836, 1.207], [7.597, 7.977, 4.551], [0.341, 8.427, 10.788], [7.357, 9.839, 6.874], [2.795, 4.263, 0.496], [10.374, 3.339, 6.793], [2.635, 8.609, 0.429], [4.78, 5.786, 5.139], [2.714, 7.149, 0.338], [0.713, 0.561, 9.641], [2.157, 0.461, 1.3], [3.959, 6.52, 0.5], [10.301, 9.173, 10.362], [4.24, 2.181, 0.75], [1.171, 3.371, 4.264], [7.477, 8.061, 10.774], [3.995, 5.068, 0.58], [6.119, 9.555, 1.935], [1.2, 6.294, 7.264], [9.71, 7.773, 6.717], [1.547, 4.925, 0.291], [2.343, 3.727, 4.607], [5.231, 4.422, 0.892], [4.401, 8.264, 4.42], [1.925, 1.941, 1.033], [5.239, 7.357, 0.651], [1.513, 6.328, 0.084], [1.535, 5.134, 7.471], [10.092, 2.119, 7.658], [3.252, 8.65, 8.225], [1.42, 9.192, 0.056], [3.74, 9.449, 0.909], [0.371, 8.166, 3.952], [6.222, 7.509, 10.586], [5.385, 2.999, 0.907], [9.015, 6.439, 6.266], [9.249, 0.226, 4.277], [9.74, 10.199, 4.178], [6.195, 10.669, 4.874], [0.879, 9.272, 7.947], [2.187, 9.553, 8.281], [10.286, 7.428, 3.926], [10.262, 6.471, 10.227], [1.229, 8.285, 5.043], [3.465, 10.968, 0.964]], "Si": [[9.887, 10.061, 0.868], [1.077, 3.389, 7.518], [6.147, 4.57, 8.542], [11.108, 9.688, 2.94], [5.977, 0.46, 1.82], [1.559, 0.157, 3.133], [7.8, 8.947, 1.234], [4.866, 2.997, 7.165], [2.83, 1.673, 7.036], [2.874, 9.194, 4.872], [9.675, 4.806, 9.779], [2.367, 0.205, 8.826], [0.258, 2.06, 3.039], [9.258, 8.665, 5.048], [0.479, 7.897, 6.773], [7.558, 4.378, 10.712], [9.095, 7.918, 9.757], [8.625, 7.425, 2.94], [7.825, 5.182, 3.209], [5.278, 0.824, 4.019], [7.082, 8.019, 7.274], [6.097, 9.074, 3.977], [5.662, 6.949, 8.831], [10.823, 10.33, 8.91], [9.047, 4.743, 7.332], [3.985, 4.127, 5.208], [3.101, 0.333, 4.918], [7.864, 1.361, 6.112], [9.081, 3.534, 2.082], [6.644, 5.383, 5.403], [10.564, 3.63, 4.939], [9.789, 5.798, 4.659], [5.925, 2.951, 4.664], [11.102, 3.871, 0.49], [0.823, 10.972, 0.2], [11.163, 2.262, 9.213], [6.512, 5.743, 1.238]]}}, "structure_relaxed_by_dft": {"cubic_cell_side_angstrom": 11.164, "positions_angstrom": {"C": [[0.603, 2.401, 1.29], [2.953, 2.817, 0.642], [0.287, 7.007, 10.768], [7.774, 3.011, 0.926], [8.743, 1.475, 4.373], [9.22, 1.046, 7.35], [9.356, 10.919, 7.94], [6.697, 2.777, 6.475], [8.842, 8.35, 7.922], [6.931, 10.845, 5.994], [4.511, 6.968, 4.737], [9.718, 2.497, 3.717], [4.467, 0.77, 0.874], [7.531, 6.927, 5.76], [7.214, 4.213, 6.893], [4.123, 7.875, 8.374], [8.507, 9.841, 7.651], [6.638, 2.294, 1.184], [4.985, 8.843, 1.2], [7.595, 7.953, 4.514], [0.34, 8.429, 10.789], [7.339, 9.804, 6.857], [2.787, 4.272, 0.495], [10.396, 3.347, 6.808], [2.627, 8.623, 0.446], [4.811, 5.74, 5.031], [2.703, 7.174, 0.349], [0.689, 0.549, 9.664], [2.163, 0.475, 1.286], [3.952, 6.523, 0.498], [10.302, 9.188, 10.358], [4.231, 2.19, 0.752], [1.178, 3.358, 4.196], [7.468, 8.088, 10.75], [3.987, 5.078, 0.575], [6.126, 9.554, 1.939], [1.21, 6.311, 7.362], [9.714, 7.762, 6.744], [1.533, 4.945, 0.318], [2.374, 3.687, 4.534], [5.237, 4.429, 0.887], [4.381, 8.257, 4.47], [1.921, 1.945, 1.028], [5.239, 7.364, 0.649], [1.506, 6.351, 0.103], [1.558, 5.144, 7.523], [10.121, 2.081, 7.626], [3.261, 8.725, 8.135], [1.402, 9.206, 0.072], [3.738, 9.459, 0.915], [0.358, 8.17, 3.994], [6.201, 7.553, 10.562], [5.371, 3.005, 0.896], [9.02, 6.427, 6.3], [9.17, 0.225, 4.206], [9.711, 10.207, 4.137], [6.177, 10.637, 4.853], [0.889, 9.326, 7.91], [2.194, 9.644, 8.226], [10.274, 7.422, 3.962], [10.254, 6.477, 10.201], [1.226, 8.278, 5.082], [3.468, 10.974, 0.958]], "Si": [[9.9, 10.018, 0.885], [1.116, 3.397, 7.498], [6.111, 4.576, 8.524], [11.099, 9.654, 2.918], [5.986, 0.459, 1.827], [1.567, 0.125, 3.121], [7.802, 8.918, 1.251], [4.841, 2.953, 7.146], [2.812, 1.618, 7.092], [2.877, 9.199, 4.962], [9.692, 4.761, 9.797], [2.508, 0.227, 9.012], [0.275, 2.059, 3.032], [9.246, 8.68, 5.063], [0.481, 7.883, 6.812], [7.558, 4.431, 10.751], [9.091, 7.937, 9.741], [8.63, 7.423, 2.929], [7.901, 5.225, 3.203], [5.261, 0.81, 4.015], [7.081, 7.995, 7.249], [6.089, 9.034, 3.95], [5.646, 6.994, 8.81], [10.827, 10.345, 8.896], [9.062, 4.73, 7.362], [3.997, 4.11, 5.134], [3.093, 0.356, 4.912], [7.835, 1.338, 6.111], [9.117, 3.533, 2.134], [6.676, 5.341, 5.371], [10.603, 3.629, 4.963], [9.8, 5.785, 4.694], [5.959, 2.891, 4.676], [11.087, 3.931, 0.586], [0.808, 10.99, 0.2], [0.043, 2.205, 9.121], [6.506, 5.788, 1.212]]}}, "run_times": ["melt and quenches on learned NEPs in LAMMPS, and an anneal on PET-MAD-S 1.6, 6 runs (100 atoms): 3,396 to 5,727 s each on 4 vCPUs (AMD EPYC, Intel Xeon).", "r²SCAN+rVV10 relaxation in VASP, 6 runs (100 atoms): 407 to 624 s each on 16 vCPUs (AMD EPYC, Intel Xeon).", "r²SCAN response to a field in VASP, with no result, 3 runs: 56 to 87 s each on 16 vCPUs (AMD EPYC).", "r²SCAN+rVV10 elastic constants in VASP, 6 runs (100 atoms): 650 to 1,578 s each on 16 vCPUs (AMD EPYC).", "HSE06 levels in VASP, 4 runs (100 atoms): 55 to 149 s each on 16 vCPUs (AMD EPYC, Intel Xeon).", "r²SCAN optical spectrum in VASP, 4 runs (100 atoms): 337 to 617 s each on 16 vCPUs (AMD EPYC).", "r²SCAN response to a field in VASP (100 atoms): 3,141 s on 16 vCPUs (AMD EPYC).", "a step, with no result, 2 runs: 707 to 13,101 s each on 16 vCPUs (AMD EPYC)."]}